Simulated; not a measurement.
{"formula": "In3AlAs4", "space_group": "P-43m", "property": "a dopant's or impurity's charge states, levels and formation energy", "of": {"defect": "Cr on In's site"}, "series": ["Guests on In's site in In3AlAs4 (P-43m)", "Cr on In's site in different crystals"], "results": {"r²SCAN+rVV10": {"method": {"name": "r²SCAN+rVV10 supercell at one k-point, searched from several starting structures in PBEsol, corrected for its size, and set against HSE06's band edges, with the energies of the states that are stable or nearly so from a larger supercell of 96 atoms at four k-points", "program": "VASP 6.6.1 for the supercells and the alignment of the band edges, and our DFT code for the host's permittivities, gap in HSE06 and competing phases, with our own scripts for the search, the relaxations and the size correction", "known_error": "As it's run here, against 45 measured levels of 3d metals on a site (19 in Si or Ge), this method was 0.21 eV off on average, or 17% of the gap (101% at worst), and mostly too high, where guessing mid-gap is 24% off. Any that it didn't find in the gap (8) count as at its edge. That missed our pass mark, since it often mistook the change from one guest to another. As it's run here, 30 levels of 3d metals were 0.19 eV from measured ones on average, or 22% of their mean depth, and mostly too high. Any that it didn't find in the gap (1) count as at its edge. The tests of the method as it's run here weren't blind: the calculation, and our rules for which values count, were refined after results on those cases had been seen, though nothing was fitted to them. With earlier builds and no larger supercell, a blind test passed our mark on 28 levels of Ti to Cu, nearly all in tetrahedral semiconductors, whose depths were 0.18 eV from measured ones on average (21% of the mean depth), though both in gaps of over 3.5 eV were 0.8 eV too high. Formation energies were checked only for 8 interstitial 3d metals in Si, and were 0.43 eV (16%) from measured ones on average, and mostly too low.", "formation_energies": "They are VASP's, all lowered by 0.01 eV, which is our DFT code's difference from it on single points at a charge of 0, each with its own elements. That is because VASP's PAW files here are lighter."}, "values": {"host_band_gap_in_HSE06_eV": 1.04, "stable_charges": [1, 0, -1], "transition_levels": [{"charges": "+1/0", "above_valence_band_eV": 0.29, "below_conduction_band_eV": 0.75}, {"charges": "0/-1", "above_valence_band_eV": 0.78, "below_conduction_band_eV": 0.26}], "formation_energy_with_fermi_level_at_valence_band_top_eV": {"+2": 1.79, "+1": 1.13, "0": 1.42, "-1": 2.2, "-2": 3.83}, "formation_energy_with_fermi_level_in_mid_gap_eV": 1.42, "growth_for_these_energies": {"favours_the_defect": "most", "chemical_potentials_from_elements_at_0_K_eV": {"Cr": -0.11, "In": 0.0}, "in_equilibrium_with": ["the phases into which the crystal would decompose, in its place", "solid InAs from the Materials Project", "solid CrAs (structure from our own calculations)"]}, "unpaired_electrons": {"+1": 2, "0": 3, "-1": 4}}, "bader_charges": {"method": "Bader's partition of r²SCAN+rVV10's density in our DFT code, on VASP's structures and spins, in units of e. They are usually much smaller than formal charges.", "by_the_cell's_charge": {"+1": {"guest": 1.04, "atom_that_it_replaces": 0.84, "nearest_neighbours": [{"element": "As", "count": 4, "mean_charge": -1.11, "in_the_perfect_crystal": -1.15}]}, "0": {"guest": 1.04, "atom_that_it_replaces": 0.84, "nearest_neighbours": [{"element": "As", "count": 4, "mean_charge": -1.19, "in_the_perfect_crystal": -1.15}]}, "−1": {"guest": 0.95, "atom_that_it_replaces": 0.84, "nearest_neighbours": [{"element": "As", "count": 4, "mean_charge": -1.25, "in_the_perfect_crystal": -1.15}]}}}, "second_code": {"method": "Our DFT code repeated the stable states in r²SCAN+rVV10 as single points on VASP's structures and spins, with its own PAW files and its own energies of the elements. It then searched each for a lower electronic state, with the spin free and the atoms held. The structures, the band edges, any change in a larger supercell and any hydrogen-like estimate are taken from the first calculation, so those aren't checked.", "levels_above_valence_band": {"(+1/0)": {"VASP_eV": 0.29, "dft_eV": 0.3, "difference_as_percent_of_the_gap": 1.2}, "(0/−1)": {"VASP_eV": 0.78, "dft_eV": 0.8, "difference_as_percent_of_the_gap": 1.6}}, "formation_energy_from_the_elements_in_mid_gap": {"VASP_eV": 1.31, "dft_eV": 1.3, "difference_as_percent": -0.7}, "search_by_charge": {"+1": "It found no state more than 0.05 eV lower.", "0": "It found no state more than 0.05 eV lower.", "−1": "It found no state more than 0.05 eV lower."}}}, "HSE06": {"method": {"name": "HSE06 supercell at one k-point, with the atoms relaxed from where r²SCAN+rVV10 left them after a search in PBEsol, and corrected for its size, with r²SCAN+rVV10's changes of energy in a larger supercell of 96 atoms at four k-points", "program": "Our DFT code, after the semilocal runs in VASP 6.6.1, with our own scripts for the search, the relaxations and the size correction", "known_error": "As it's run here, against 45 measured levels of 3d metals on a site (19 in Si or Ge), this method was 0.18 eV off on average, or 16% of the gap (101% at worst), where guessing mid-gap is 24% off. Any that it didn't find in the gap (7) count as at its edge. That missed our pass mark, since it often mistook the change from one guest to another. As it's run here, 30 levels of 3d metals were 0.18 eV from measured ones on average, or 21% of their mean depth. Any that it didn't find in the gap (5) count as at its edge. The tests of the method as it's run here weren't blind: the calculation, and our rules for which values count, were refined after results on those cases had been seen, though nothing was fitted to them."}, "values": {"host_band_gap_eV": 1.04, "stable_charges": [1, 0, -1], "transition_levels": [{"charges": "+1/0", "above_valence_band_eV": 0.03, "below_conduction_band_eV": 1.0}, {"charges": "0/-1", "above_valence_band_eV": 0.54, "below_conduction_band_eV": 0.5}], "capture_of_a_carrier": {"charge_before": -1, "captures": "hole", "zero_phonon_line_eV": 0.54, "relaxation_energy_eV": 0.18, "mean_phonon_energy_meV": 22, "huang_rhys_factor": 8.1, "classical_barrier_to_nonradiative_capture_eV": 0.18, "emission_peak_if_radiative_eV": 0.36, "emission_width_at_300_K_eV": 0.24}}}, "DD-RSH-CAM": {"method": {"name": "DD-RSH-CAM supercell at one k-point, with the atoms relaxed from where r²SCAN+rVV10 left them after a search in PBEsol, and corrected for its size, with r²SCAN+rVV10's changes of energy in a larger supercell of 96 atoms at four k-points", "program": "Our DFT code, after the semilocal runs in VASP 6.6.1, with our own scripts for the search, the relaxations and the size correction", "known_error": "As it's run here, against 42 measured levels of 3d metals on a site (19 in Si or Ge), this method was 0.23 eV off on average, or 19% of the gap (89% at worst), where guessing mid-gap is 24% off. Any that it didn't find in the gap (7) count as at its edge. That missed our pass mark, since it often mistook the change from one guest to another. It gave no value for 3 more. As it's run here, 27 levels of 3d metals were 0.44 eV from measured ones on average, or 51% of their mean depth. We count that as a miss. Any that it didn't find in the gap (7) count as at its edge. It gave no value for 3 more, which may be the harder ones. The tests of the method as it's run here weren't blind: the calculation, and our rules for which values count, were refined after results on those cases had been seen, though nothing was fitted to them."}, "values": {"host_band_gap_eV": 1.15, "stable_charges": [0, -1], "transition_levels": [{"charges": "0/-1", "above_valence_band_eV": 0.27, "below_conduction_band_eV": 0.88}], "capture_of_a_carrier": {"check_of_the_relaxation_energy": {"method": "r²SCAN+rVV10 in VASP, on its own structures, corrected for each cell's size", "in_the_first_supercell_at_one_k_point_eV": 0.21, "in_96_atoms_with_four_k_points_eV": 0.15, "note": "If the defect's level is nearly degenerate, those four can hide a real Jahn–Teller distortion, and that cell's value may itself be too low."}, "doubt": "In r²SCAN+rVV10 a larger supercell with four k-points makes the relaxation energy 29% lower. If the defect's level is nearly degenerate, those four can hide a real Jahn–Teller distortion, and that cell's value may itself be too low. Neither cell's value is known to be right. This capture's own is the first cell's, so it and the distance, Huang–Rhys factor, barrier and emission that go with it can't be trusted. The zero-phonon line doesn't depend on it.", "charge_before": 0, "captures": "electron", "zero_phonon_line_eV": 0.88, "relaxation_energy_eV": 0.23, "mean_phonon_energy_meV": 24, "huang_rhys_factor": null, "classical_barrier_to_nonradiative_capture_eV": null, "emission_peak_if_radiative_eV": null, "emission_width_at_300_K_eV": null}}}}, "formation_energy_from_the_elements_in_mid_gap": {"about": "The guest comes from its element at 0 K, and any atom that it replaces returns to its own, so no compound limits their chemical potentials. The Fermi level is in the middle of HSE06's gap, and each method has its own lowest charge there. The elements have r²SCAN's structures and magnetic orders in each method, but for weak moments and moves worth under 0.05 eV, and any change that r²SCAN found in a larger supercell is added in each. Unless it's noted otherwise, the r²SCAN and rev-vdW-DF2 values are VASP's, shifted by our DFT code's difference from it on single points in r²SCAN. The HSE06 value comes from the same code and supercells as its levels, with no dispersion forces. The rev-vdW-DF2 value comes from single points in VASP on r²SCAN's structures and spins, at each charge within 0.5 eV of the lowest in r²SCAN. HSE06's and rev-vdW-DF2's formation energies haven't been checked against measurements. The charge in mid-gap is 0 in r²SCAN+rVV10, 0 in HSE06, +1 in rev-vdW-DF2. HSE06's value rests on elemental Cr, and a hybrid is poorly suited to a magnetic metal.", "r²SCAN+rVV10": {"program": "VASP, shifted towards our DFT code", "charge": 0, "energy_eV": 1.3}, "HSE06": {"program": "our DFT code", "charge": 0, "energy_eV": 1.1, "by_charge_with_fermi_level_at_valence_band_top_eV": {"+1": 1.06, "0": 1.1, "−1": 1.64}}, "rev-vdW-DF2": {"program": "VASP, shifted towards our DFT code", "charge": 1, "energy_eV": 1.29}, "agreement": {"on_the_sign": "they agree", "spread_eV": 0.2, "spread_as_percent_of_the_mean_size": 16}}, "explaining_quantities": {"about": "These are for the first supercell, and the charges that came out stable, except those whose energy is only an estimate. Each functional relaxes from the last one's structure, and stops once it's predicted to gain under 8 meV more (16 in r²SCAN, after its first step), so distances may be a few hundredths of an Å off its own minimum, or still the last one's. One k-point can split bonds that should be equal, by as much as 6% for a soft centre in a narrow gap, and so a splitting of that size doesn't show a real distortion. A guest's move off its site may be false too. Orbitals are Kohn–Sham ones at the supercell's one k-point, which misses the band edges, and count from that functional's own valence-band top with no correction for the cell's charge, so they aren't transition levels. The nearest atoms needn't all be bonded.", "host_band_edges_on_r²SCAN+rVV10's_structure_with_the_mean_potentials_aligned": {"r²SCAN+rVV10": {"valence_band_top_eV": 0.0, "conduction_band_bottom_eV": 0.74}, "HSE06": {"valence_band_top_eV": -0.17, "conduction_band_bottom_eV": 0.87}}, "host_static_permittivity_in_r²SCAN_principal_values": [13.6, 13.6, 13.6], "r²SCAN+rVV10": {"moments_and_shares": "within VASP's atomic spheres", "nearest_atoms_of_the_replaced_atom_Å": {"As": [2.62, 2.62, 2.62, 2.63]}, "by_charge": {"+1": {"nearest_atoms_Å": {"As": [2.43, 2.43, 2.43, 2.43]}, "guest_off_its_site_Å": 0.02, "largest_move_of_a_host_atom_Å": 0.21, "the_cell's_moment_μB": 2, "moment_on_the_guest_μB": 2.6, "highest_filled_orbital": {"eV": -0.47, "percent_on_the_guest": 10}, "lowest_empty_orbital": {"eV": 0.28, "percent_on_the_guest": 51}}, "0": {"nearest_atoms_Å": {"As": [2.47, 2.47, 2.47, 2.48]}, "guest_off_its_site_Å": 0.08, "largest_move_of_a_host_atom_Å": 0.21, "the_cell's_moment_μB": 3, "moment_on_the_guest_μB": 2.96, "highest_filled_orbital": {"eV": 0.07, "percent_on_the_guest": 46}, "lowest_empty_orbital": {"eV": 0.56, "percent_on_the_guest": 59}}, "-1": {"nearest_atoms_Å": {"As": [2.5, 2.51, 2.51, 2.51]}, "guest_off_its_site_Å": 0.02, "largest_move_of_a_host_atom_Å": 0.18, "the_cell's_moment_μB": 4, "moment_on_the_guest_μB": 3.31, "highest_filled_orbital": {"eV": 0.48, "percent_on_the_guest": 63}, "lowest_empty_orbital": {"eV": 1.13, "percent_on_the_guest": 60}}}}, "HSE06": {"moments_and_shares": "Hirshfeld's and Voronoi's, in our DFT code", "nearest_atoms_of_the_replaced_atom_Å": {"As": [2.62, 2.62, 2.62, 2.63]}, "by_charge": {"+1": {"nearest_atoms_Å": {"As": [2.45, 2.45, 2.46, 2.46]}, "guest_off_its_site_Å": 0.01, "largest_move_of_a_host_atom_Å": 0.18, "the_cell's_moment_μB": 2, "moment_on_the_guest_μB": 3.12, "highest_filled_orbital": {"eV": -0.54, "percent_on_the_guest": 1}, "lowest_empty_orbital": {"eV": 0.5, "percent_on_the_guest": 34}}, "0": {"nearest_atoms_Å": {"As": [2.48, 2.49, 2.5, 2.5]}, "guest_off_its_site_Å": 0.09, "largest_move_of_a_host_atom_Å": 0.2, "the_cell's_moment_μB": 3, "moment_on_the_guest_μB": 3.36, "highest_filled_orbital": {"eV": -0.24, "percent_on_the_guest": 17}, "lowest_empty_orbital": {"eV": 0.91, "percent_on_the_guest": 44}}, "-1": {"nearest_atoms_Å": {"As": [2.53, 2.53, 2.53, 2.53]}, "guest_off_its_site_Å": 0.01, "largest_move_of_a_host_atom_Å": 0.17, "the_cell's_moment_μB": 4, "moment_on_the_guest_μB": 3.74, "highest_filled_orbital": {"eV": 0.04, "percent_on_the_guest": 29}, "lowest_empty_orbital": {"eV": 1.77, "percent_on_the_guest": 47}}}}, "DD-RSH-CAM": {"moments_and_shares": "Hirshfeld's and Voronoi's, in our DFT code", "nearest_atoms_of_the_replaced_atom_Å": {"As": [2.62, 2.62, 2.62, 2.63]}, "by_charge": {"0": {"nearest_atoms_Å": {"As": [2.5, 2.5, 2.51, 2.52]}, "guest_off_its_site_Å": 0.12, "largest_move_of_a_host_atom_Å": 0.19, "the_cell's_moment_μB": 3, "moment_on_the_guest_μB": 3.49, "highest_filled_orbital": {"eV": -0.37, "percent_on_the_guest": 7}, "lowest_empty_orbital": {"eV": 1.04, "percent_on_the_guest": 45}}, "-1": {"nearest_atoms_Å": {"As": [2.55, 2.55, 2.55, 2.56]}, "guest_off_its_site_Å": 0.01, "largest_move_of_a_host_atom_Å": 0.16, "the_cell's_moment_μB": 4, "moment_on_the_guest_μB": 3.79, "highest_filled_orbital": {"eV": -0.2, "percent_on_the_guest": 14}, "lowest_empty_orbital": {"eV": 2.22, "percent_on_the_guest": 36}}}}}, "structure": {"host": {"relaxed_in": "r²SCAN+rVV10", "relaxed_by": "our DFT code", "cell": {"a": 5.973}, "sites": [["In", "3c", 0, 0.5, 0.5], ["Al", "1a", 0, 0, 0], ["As", "4e", 0.2392, 0.2392, 0.2392]], "starting_structure": "an ordered model of a disordered alloy, made by putting other elements into a structure from the Materials Project or the Crystallography Open Database and relaxing it with the learned potential PET-OMat"}, "defect_in_r²SCAN+rVV10": {"supercell_vectors_Å": [[-5.973, -5.973, 5.973], [-5.973, 5.973, 5.973], [-5.973, 0.0, -11.945]], "the_16_nearest_atoms_from_the_guest_by_charge_Å": {"+1": [["As", 1.31, 1.44, 1.45], ["As", -1.3, 1.44, -1.46], ["As", -1.31, -1.46, 1.44], ["As", 1.31, -1.45, -1.45], ["In", -2.96, 2.94, 0.01], ["In", -2.94, -2.97, -0.03], ["In", 2.98, 2.94, -0.03], ["In", 2.95, -2.97, 0.02], ["Al", -0.03, 2.96, 2.97], ["Al", 0.04, -2.97, 2.96], ["In", 2.98, -0.03, 2.95], ["In", -2.96, 0.0, 2.97], ["Al", -0.03, -2.96, -2.97], ["In", -2.96, -0.03, -2.97], ["Al", 0.04, 2.96, -2.98], ["In", 2.97, 0.0, -2.99]], "0": [["As", 1.23, -1.45, -1.58], ["As", 1.19, 1.5, 1.56], ["As", -1.39, -1.39, 1.5], ["As", -1.35, 1.44, -1.5], ["In", 2.81, -2.89, 0.0], ["In", 2.83, 2.92, 0.02], ["In", 2.87, 0.03, 2.99], ["In", -2.97, -2.89, -0.02], ["In", -2.99, 2.92, -0.02], ["In", 2.89, 0.01, -3.03], ["Al", -0.09, -2.93, 2.99], ["Al", -0.05, 2.97, -2.99], ["Al", -0.07, -2.97, -3.04], ["In", -3.02, 0.02, -2.99], ["Al", -0.11, 3.01, 3.03], ["In", -3.04, 0.01, 3.01]], "-1": [["As", -1.24, 1.53, -1.54], ["As", 1.25, 1.53, 1.54], ["As", -1.25, -1.54, 1.53], ["As", 1.27, -1.54, -1.52], ["In", -2.89, 2.94, -0.05], ["In", 2.9, 2.93, 0.04], ["In", -2.88, 0.02, -2.96], ["In", -2.88, -0.05, 2.96], ["In", -2.87, -2.97, 0.02], ["In", 2.9, 0.03, 2.95], ["In", 2.9, -0.05, -2.96], ["In", 2.89, -2.97, -0.03], ["Al", -0.01, 3.01, 3.02], ["Al", 0.03, 3.01, -3.02], ["Al", 0.06, -3.03, -3.03], ["Al", -0.04, -3.04, 3.03]]}}}, "notes": {"on all the methods": ["Charges from +3 to −3 were calculated, in a supercell of 48 atoms whose images lie 10.3 Å apart. There, at one mean-value k-point, away from Γ, VASP relaxed 51 defect structures with PBEsol, and then, with r²SCAN+rVV10, the best at each charge that the defect held. A relaxation stops, often at its first step in the second functional, once it is predicted to gain under 4 meV more in the first or 8 meV in the second (16 after its first step), and that gain is counted. One that runs out of steps may have up to 50 meV left. The size correction (after Kumagai and Oba) uses a static permittivity of 13.6. Of the structures in PBEsol, 12 began from random distortions, at charges of +1, 0 and −1. Where PBEsol left other forms near the best there, the lowest few were relaxed in r²SCAN+rVV10 too. That stage found no clearly lower state that is counted.", "Only the nearest neighbours are listed, so longer bonds may be left out.", "Every value leaves out spin–orbit coupling, which in r²SCAN+rVV10 narrows the host's gap by 0.10 eV (14%).", "The host was relaxed with its symmetry kept. On a coarser k-mesh that both codes took, VASP's gap with the supercell's PAW files differs from our DFT code's in HSE06 by −0.013 eV (−1.3%), and in DD-RSH-CAM by −0.074 eV (−6.4%). The conduction-band bottom is set by our DFT code's gap, so depths below it from VASP's cells would change by as much against VASP's own.", "DD-RSH-CAM's share of exact exchange comes from the electronic permittivity in r²SCAN, and wasn't made self-consistent. Fitted to the screening in the random-phase approximation on r²SCAN's bands, its inverse range is 1.17 Å⁻¹.", "The search can still miss a lower structure. In 91 settled defects of a random sample, twelve further random starting structures at each charge that they held lowered the least energy at some Fermi level by over 0.1 eV in 11, in r²SCAN's first supercell. The median of those falls was 0.4 eV (17% of the gap), and the largest 1.9 eV. Counting unstable charges too, 27 of 424 states fell by over 0.1 eV. This record's values include no such further random structures.", "To scale any error here, 0.1 eV is 9.6% of this crystal's gap in HSE06. The tests and other runs of ours that the methods' notes cite mostly used earlier builds of the programs."], "on r²SCAN+rVV10": ["Aligned by the mean electrostatic potential, HSE06's valence-band top lies 0.17 eV below r²SCAN+rVV10's, and its conduction-band bottom 0.13 eV above r²SCAN+rVV10's, whose gap is 0.74 eV with the supercell's settings. Unless it is said below, a deep level stays put while those edges move, so its depth changes by that edge's shift.", "With r²SCAN+rVV10, VASP also relaxed the states that are stable or nearly so in a larger supercell, of 96 atoms whose images lie 14.6 Å apart, and corrected them likewise. That changed their energies by −0.21 eV at +1, −0.13 eV at 0 and −0.11 eV at −1. In that cell they and the perfect crystal were last relaxed with four k-points in place of one, which by itself changed their energies by up to 0.05 eV. The results include those changes, while the structures and the relaxation that follows a capture are the first cell's. Any other charge takes the change of the nearest one that was repeated. Counting from the valence-band top, the first cell alone gave (+1/0) at 0.21 eV; (0/−1) at 0.76 eV. A still larger cell might move the formation energy by up to as much again, either way.", "At a charge of +1, with two unpaired electrons and 81% of the atoms' spin on one Cr, it has 4 As at 2.43 Å, where In had 4 As at 2.63 Å. At a charge of 0, with three unpaired electrons and 88% of the atoms' spin on one Cr, it has 4 As at 2.47 Å, where In had 4 As at 2.63 Å. At a charge of −1, with four unpaired electrons and 92% of the atoms' spin on one Cr, it has 4 As at 2.51 Å, where In had 4 As at 2.63 Å.", "These energies put the crystal 8 meV per atom above its competing phases of other formulas, which is within the functional's error, so it is taken as level with them, which narrows the chemical potentials' range or fixes them.", "At a charge of +1 the defect can capture an electron from the conduction-band bottom, which frees 0.75 eV. The atoms then move, by 3.2 amu^½ Å in mass-weighted distance, and give 0.21 eV to phonons. Of that relaxation, 0.03 eV is the correction for the cell's size, mostly for the ions' polarisation beyond it. The motion and its forces are only those within the cell. By the forces that set off that motion, the phonons' mean energy is 22 meV. Any error in HSE06's gap passes into these energies. This isn't the light of a transition within Cr's own d or f shells, which wasn't calculated. In our tests of an earlier version of this method in GaN, emission peaks were 0.15 to 0.9 eV too low, or 4 to 26% of its gap. In r²SCAN+rVV10 a larger supercell with four k-points makes the relaxation energy 29% lower. If the defect's level is nearly degenerate, those four can hide a real Jahn–Teller distortion, and that cell's value may itself be too low. Neither cell's value is known to be right. This capture's own is the first cell's, so it and the distance, Huang–Rhys factor, barrier and emission that go with it can't be trusted. The zero-phonon line doesn't depend on it.", "Where Cr has a partly filled d or f shell, its levels are less sure, since r²SCAN misplaces such a shell.", "No formation energy is given at a charge of +3 or −3, where the spin that lay lowest in PBEsol had some of its charge in a band, so that the one that was kept may be an excited state.", "At a charge of +2, where it isn't stable, the last carriers may be the band's own, which only so small a cell holds near the defect.", "The chemical potentials rest on energies at 0 K in r²SCAN+rVV10, by our DFT code, of the elements, the host and any competing phases, each relaxed within its symmetry and searched for lower magnetic states in small cells. Those phases were picked from lists of known and predicted crystals by earlier calculations and learned potentials' estimates, so one may have been missed. Unmeasured cells that seem to be only the host with a little of the guest weren't counted.", "The formation energy depends only on the difference between the two chemical potentials, and other pairs may give the same."], "on HSE06": ["Our DFT code then relaxed the perfect cell and nine of the defect's structures in HSE06, on the same lattice but without dispersion forces. The perfect cell's atoms hardly moved. The valence-band top and the gap of 1.04 eV are HSE06's by our DFT code for the crystal's own cell, whose atoms were relaxed likewise, but on a k-mesh and with its symmetry kept. That hardly changed the gap.", "At each structure's end our DFT code searched for a lower electronic state, with the net spin free. The atoms were held in that search, so it can miss a state that is lower only once they have moved. At a charge of +3 it found a state 0.91 eV lower, with a net moment of 0.0 μB, which isn't counted, since a carrier is in a band or a wide orbital there, which gains too much by exchange with itself in so small a cell. At a charge of −3 it found a state 2.35 eV lower, with a net moment of 4.0 μB, which isn't counted, since a carrier is in a band or a wide orbital there, which gains too much by exchange with itself in so small a cell.", "With r²SCAN+rVV10, VASP also relaxed the states that are stable or nearly so in a larger supercell, of 96 atoms whose images lie 14.6 Å apart, and corrected them likewise. That changed their energies by −0.21 eV at +1, −0.13 eV at 0 and −0.11 eV at −1. In that cell they and the perfect crystal were last relaxed with four k-points in place of one, which by itself changed their energies by up to 0.05 eV. HSE06 wasn't run in that cell, and its energies at those charges are given the same changes. Any other charge takes the change of the nearest one that was repeated.", "As the Fermi level rises through the gap, the defect's charge goes from +1 to 0, then −1. (+1/0) lies 0.03 eV above the valence-band top and 1.00 eV below the conduction-band bottom. (0/−1) lies 0.54 eV above the valence-band top and 0.50 eV below the conduction-band bottom.", "Counting from the valence-band top, the study from r²SCAN+rVV10's energies, in the same gap, has (+1/0) at 0.29 eV; (0/−1) at 0.78 eV.", "At a charge of +1, with two unpaired electrons and 73% of the atoms' spin on one Cr, it has 4 As at 2.46 Å, where In had 4 As at 2.63 Å. At a charge of 0, with three unpaired electrons and 89% of the atoms' spin on one Cr, it has 4 As at 2.49 Å, where In had 4 As at 2.63 Å. At a charge of −1, with four unpaired electrons and 93% of the atoms' spin on one Cr, it has 4 As at 2.53 Å, where In had 4 As at 2.63 Å.", "In HSE06 some of the charge is in a band at a charge of +2, so that state is left out.", "The defect's own relaxation in HSE06 gained 0.02 eV at +3, 0.03 eV at +1, 0.02 eV at 0, 0.02 eV at −1, 0.02 eV at −2 and 0.06 eV at −3.", "At a charge of −1 the defect can capture a hole from the valence-band top, which frees 0.54 eV. The atoms then move, by 3.5 amu^½ Å in mass-weighted distance, and give 0.18 eV to phonons, so the emission peaks at 0.36 eV. Of that relaxation, 0.03 eV is the correction for the cell's size, mostly for the ions' polarisation beyond it. The motion and its forces are only those within the cell. By the forces that set off that motion, the phonons' mean energy is 22 meV, and so the Huang–Rhys factor is 8.1. That makes the band 0.15 eV wide at half its height in the cold, and 0.24 eV at 300 K. The two states' parabolas cross 0.18 eV up, which is the classical barrier to capture without light. Any error in HSE06's gap passes into these energies. Stiff modes rule the phonons' mean energy, so the Huang–Rhys factor is a lower bound. This isn't the light of a transition within Cr's own d or f shells, which wasn't calculated. This hybrid's light, as it's calculated here, wasn't checked against measurement.", "Where Cr has a partly filled d or f shell, its levels are less sure, since its starting structures and spins come from semilocal functionals, and a hybrid too can misplace such a shell.", "The level (+1/0) lies so near the valence-band top that the charge +1 may not be stable."], "on DD-RSH-CAM": ["Our DFT code then relaxed the perfect cell and nine of the defect's structures in DD-RSH-CAM, on the same lattice but without dispersion forces. The perfect cell's atoms hardly moved. The valence-band top and the gap of 1.15 eV are DD-RSH-CAM's by our DFT code for the crystal's own cell, whose atoms were relaxed likewise, but on a k-mesh and with its symmetry kept. That hardly changed the gap. DD-RSH-CAM's share of exact exchange falls from 100% at short range to 9% at long range, which is the inverse of the crystal's electronic permittivity, and is half way between at 0.4 Å.", "At each structure's end our DFT code searched for a lower electronic state, with the net spin free. The atoms were held in that search, so it can miss a state that is lower only once they have moved. At a charge of −3 it found a state 3.22 eV lower, with a net moment of 4.0 μB, which isn't counted, since a carrier is in a band or a wide orbital there, which gains too much by exchange with itself in so small a cell.", "With r²SCAN+rVV10, VASP also relaxed the states that are stable or nearly so in a larger supercell, of 96 atoms whose images lie 14.6 Å apart, and corrected them likewise. That changed their energies by −0.21 eV at +1, −0.13 eV at 0 and −0.11 eV at −1. In that cell they and the perfect crystal were last relaxed with four k-points in place of one, which by itself changed their energies by up to 0.05 eV. DD-RSH-CAM wasn't run in that cell, and its energies at those charges are given the same changes. Any other charge takes the change of the nearest one that was repeated.", "As the Fermi level rises through the gap, the defect's charge goes from 0 to −1. (0/−1) lies 0.27 eV above the valence-band top and 0.88 eV below the conduction-band bottom. No positive state was found to be stable in the gap (though the crossing (+1/0) lies only 0.12 eV inside the valence band).", "Counting from the valence-band top, the study from r²SCAN+rVV10's energies, in HSE06's gap of 1.0 eV, has (+1/0) at 0.29 eV; (0/−1) at 0.78 eV. That puts (+1/0) 0.75 eV and (0/−1) 0.26 eV below HSE06's conduction-band bottom.", "At a charge of 0, with three unpaired electrons and 87% of the atoms' spin on one Cr, it has 4 As at 2.51 Å, where In had 4 As at 2.63 Å. At a charge of −1, with four unpaired electrons and 95% of the atoms' spin on one Cr, it has 4 As at 2.55 Å, where In had 4 As at 2.63 Å.", "In DD-RSH-CAM some of the charge is in a band at a charge of +3 and +2, so those are left out.", "The defect's own relaxation in DD-RSH-CAM gained 0.10 eV at +1, 0.04 eV at 0, 0.05 eV at −1, 0.03 eV at −2 and 0.35 eV at −3.", "At a charge of 0 the defect can capture an electron from the conduction-band bottom, which frees 0.88 eV. The atoms then move, by 3.6 amu^½ Å in mass-weighted distance, and give 0.23 eV to phonons. Of that relaxation, 0.04 eV is the correction for the cell's size, mostly for the ions' polarisation beyond it. The motion and its forces are only those within the cell. By the forces that set off that motion, the phonons' mean energy is 24 meV. Any error in DD-RSH-CAM's gap passes into these energies. This isn't the light of a transition within Cr's own d or f shells, which wasn't calculated. This hybrid's light, as it's calculated here, wasn't checked against measurement. In r²SCAN+rVV10 a larger supercell with four k-points makes the relaxation energy 29% lower. If the defect's level is nearly degenerate, those four can hide a real Jahn–Teller distortion, and that cell's value may itself be too low. Neither cell's value is known to be right. This capture's own is the first cell's, so it and the distance, Huang–Rhys factor, barrier and emission that go with it can't be trusted. The zero-phonon line doesn't depend on it.", "Where Cr has a partly filled d or f shell, its levels are less sure, since its starting structures and spins come from semilocal functionals, and a hybrid too can misplace such a shell."]}, "run_times": ["HSE06 single point, with a search for lower states, in our DFT code, 2 runs (48 atoms): 263 to 2,045 s each on 8 vCPUs (AMD EPYC, Intel Xeon).", "HSE06 relaxation, with a search for lower states, in our DFT code, 11 runs (48 atoms): 142 to 2,202 s each on 8 vCPUs (AMD EPYC, Intel Xeon).", "HSE06 band edges of the host in our DFT code, 2 runs (8 atoms): 15 to 27 s each on 16 vCPUs (Intel Xeon).", "HSE06 relaxation of the host's own cell in our DFT code (8 atoms): 22 s on 8 vCPUs (Intel Xeon).", "DD-RSH-CAM single point, with a search for lower states, in our DFT code, 2 runs (48 atoms): 393 to 1,010 s each on 8 vCPUs (Intel Xeon).", "DD-RSH-CAM relaxation, with a search for lower states, in our DFT code, 10 runs (48 atoms): 282 to 3,868 s each on 8 vCPUs (AMD EPYC, Intel Xeon).", "DD-RSH-CAM band edges of the host in our DFT code, 2 runs (8 atoms): 15 to 18 s each on 16 vCPUs (AMD EPYC).", "DD-RSH-CAM relaxation of the host's own cell in our DFT code (8 atoms): 57 s on 8 vCPUs (Intel Xeon).", "HSE06 single point of a reference in our DFT code, 2 runs (1 to 2 atoms): 20 to 29 s each on 8 vCPUs (AMD EPYC).", "r²SCAN+rVV10 single point, with a search for lower states, in our DFT code, 4 runs (48 atoms): 62 to 427 s each on 8 vCPUs (AMD EPYC, Intel Xeon).", "r²SCAN+rVV10 single point of a reference in our DFT code, 2 runs (1 to 2 atoms): 4 to 6 s each on 8 vCPUs (AMD EPYC)."]}